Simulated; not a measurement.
{"formula": "Ca2Ni2Sn", "space_group": "Cmmm", "property": "band gap", "method": {"name": "HSE06, without phonons or spin–orbit coupling", "program": "dft", "known_error": "In our tests HSE06 closed several narrow gaps, of up to 0.3 eV, and an optical one of 0.75 eV. A zero can also be false where the real crystal has a lower symmetry."}, "caution": "The crystal's structure or ground state is in some doubt; see the notes after the results.", "values": {"band_gap_eV": 0.0}, "structure": {"cell": {"a": 3.8, "b": 13.383, "c": 4.163}, "sites": [["Ca", "4i", 0, 0.1355, 0], ["Ni", "4j", 0, 0.3005, 0.5], ["Sn", "2c", 0.5, 0, 0.5]], "relaxed_in": "r²SCAN", "starting_structure": "a calculated one from the Alexandria database"}, "ground_state": {"method": "r²SCAN", "program": "dft", "energy_above_hull_meV_per_atom": 171, "band_gap_eV": 0.0, "band_gap_with_spin_orbit_eV": 0.0, "magnetic_order": "antiferromagnetic"}, "notes_on_the_results": {"notes": ["The remaining notes are on the crystal's structure and ground state.", "Another structure of this formula, one from Alexandria in space group C2/c, lies 77 meV per atom below the crystal.", "Only some starts reach its moments, and DFT often gives such a metal moments that the real one lacks, so this one's may not be real."]}, "run_times": {"this_property": ["HSE06 single point with band energies (10 atoms, 96 k-points, bands at 10 k-points, spin-polarised): 99 s on 16 vCPUs (Intel Xeon).", "HSE06 single point (10 atoms, 96 k-points, spin-polarised): 48 s on 16 vCPUs (Intel Xeon).", "Together these used 39 vCPU-minutes."]}}